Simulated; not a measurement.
{"formula": "CsNbB2O6", "space_group": "Pmn2_1", "property": "point defect", "of": {"defect": "Cs vacancy"}, "method": {"name": "HSE06 supercell at one k-point, with the atoms held where r²SCAN left them after a search in PBEsol, and corrected for its size", "program": "VASP 6.6.1, with our DFT code for the band gap and the permittivities, and pydefect 0.10.1 for the correction", "known_error": "This sort of defect wasn't checked systematically, but donors' levels deeper than 0.1 eV were 0.3 eV from measured ones on average, and anion vacancies' 0.5 eV; it binds localised holes less deeply than our study in r²SCAN, by up to 2 eV in the widest gaps."}, "notes": ["Charges from +1 to −1 were calculated, in a supercell of 80 atoms whose images lie 11.0 Å apart. There, at one mean-value k-point, away from Γ, VASP relaxed five defect structures with PBEsol, and then, with r²SCAN, the best at each charge that the defect held. A relaxation stops, often at its first step in the second functional, once it is predicted to gain under 4 meV more in the first or 8 meV in the second, and that gain is counted. One that runs out of steps may have up to 50 meV left. The size correction (after Kumagai and Oba) uses a static permittivity of 8.4 to 10.6 by axis.", "In such a compound of Nb, HSE06's gap may be too wide as well as too narrow, and the levels' depths err with it.", "The remaining notes are on the crystal's structure and ground state.", "In a wide-gap oxide of Ti, V, Nb, Ta, Mo or W, the gap in r²SCAN is typically 0 to 15% below the measured edge of absorption, by our tests."], "caution": "Some of these results are doubtful; see the notes after them.", "structure": {"cell": {"a": 7.579, "b": 3.996, "c": 9.766}, "sites": [["Cs", "2a", 0, 0.0305, 0], ["Nb", "2a", 0, 0.3859, 0.3897], ["B", "4b", 0.1632, 0.5111, 0.678], ["O", "2a", 0, 0.5346, 0.7439], ["O", "2a", 0, 0.937, 0.3889], ["O", "4b", 0.1765, 0.4408, 0.5429], ["O", "4b", 0.191, 0.4346, 0.2551]], "relaxed_in": "r²SCAN", "starting_structure": "a measured one from the Crystallography Open Database"}, "values": {"host_band_gap_eV": 4.82, "stable_charges": [0, -1], "further_charges_may_be_stable": true, "transition_levels": [{"charges": "0/-1", "above_valence_band_eV": null, "below_conduction_band_eV": null}]}, "ground_state": {"method": "r²SCAN", "program": "our DFT code", "energy_above_hull_meV_per_atom": 0, "magnetic_order": "none"}, "notes_on_the_results": {"notes": ["VASP then ran HSE06 on two of the defect's structures and on the perfect cell, with the atoms held. Those are the states that were stable in r²SCAN or might become so, and the hybrid hasn't tested any other charge. The valence-band top is the perfect cell's highest level, moved by r²SCAN's step from its k-point to the true top, and the gap of 4.8 eV is HSE06's by our DFT code.", "As the Fermi level rises through the gap, the defect's charge goes from 0 to −1. (0/−1) isn't settled: at a charge of 0, the study in r²SCAN, with self-interaction taken out, traps its hole, and the hybrid binds it less than that study does, and by under 0.6 eV if at all, on a structure from that study. It isn't known whether the defect can turn positive.", "Counting from the valence-band top, the study from r²SCAN's energies, in the same gap, has (0/−1) at 1.23 eV. That study's energy at a charge of 0 isn't plain r²SCAN's, whose self-interaction tends to spread a carrier. The trapped hole's energy is taken from its orbital, as calculated in the same structure without that carrier.", "At a charge of −1, its 10 nearest O (at first 3.12 to 3.74 Å away) move about 0.05 Å outwards, and its 4 nearest B (at first 3.59 to 3.77 Å away) move by under 0.05 Å on average.", "With self-interaction taken out, the study in r²SCAN traps a hole 1.23 eV from the valence-band top, at a charge of 0. Methods can differ by half an eV or more on such a carrier, even on one structure.", "These further numbers aren't settled. A state at a charge of 0 isn't counted, since a carrier is bound less than in r²SCAN with its self-interaction taken out. If it is counted, then by HSE06's own states, at 0 and −1, (0/−1) lies 0.57 eV above the valence-band top.", "No starting structure put a second hole into the first one's distortion, so a state with two may lie lower than any here, which would deepen its level or add one."]}, "run_times": {"this_property": ["Our DFT code, r²SCAN single point (20 atoms, 36 k-points): 16 s on 4 vCPUs (Intel Xeon).", "Our DFT code, HSE06 single point with band energies (20 atoms, 20 k-points, bands at 4 k-points): 45 s on 16 vCPUs (AMD EPYC).", "Our DFT code, r²SCAN single point with band energies (20 atoms, 72 k-points, bands at 4 k-points): 23 s on 4 vCPUs (AMD EPYC).", "Our DFT code, r²SCAN DFPT Γ-point phonons, permittivity and Born charges with their ground state (20 atoms, 36 k-points, further k-points of its own for the field's response): 57 s on 16 vCPUs (AMD EPYC).", "pydefect, finite-size charge corrections, 15 runs: 2 to 5 s each on 4 vCPUs, summing to 47 s.", "Its runs, timed or not, include those on the perfect crystal, and the semilocal search for the defect's structures."]}}